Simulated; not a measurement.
{"formula": "CuInO2", "space_group": "R-3m", "property": "relaxed structure and ground state", "method": {"name": "vdW-DF3-opt2", "program": "VASP 6.6.1", "in_general": "The crystal is relaxed with density functional theory in VASP, a plane-wave PAW code, using vdW-DF3-opt2, a nonlocal van der Waals functional, with spin. DFT starts from a learned potential's guess (PET-MAD or PET-OMat) where that lies near the starting structure, and from the starting structure too where the guess goes far. A few collinear magnetic orders are tried wherever a moment survives, and the relaxation keeps the starting symmetry unless such an order lowers it. All this is at 0 K, for perfectly ordered crystals, without zero-point energy, spin–orbit coupling or a Hubbard U. VASP gives the energies, forces and stresses, and our own optimiser moves the atoms and the cell, with the stress corrected for the finite cutoff."}, "values": {"volume_Å3_per_atom": 13.88, "density_g_per_cm3": 6.29, "formation_energy_eV_per_atom": -1.267, "band_gap_eV": 0.37, "least_direct_gap_eV": 0.71, "magnetic_order": "none"}, "structure": {"cell": {"a": 3.323, "c": 17.415}, "sites": [["Cu", "3a", 0, 0, 0], ["In", "3b", 0, 0, 0.5], ["O", "6c", 0, 0, 0.1055]], "relaxed_in": "vdW-DF3-opt2", "starting_structure": "a measured one from the Crystallography Open Database", "before_relaxation": {"space_group": "R-3m", "cell": {"a": 3.292, "c": 17.388}, "sites": [["Cu", "3a", 0, 0, 0], ["In", "3b", 0, 0, 0.5], ["O", "6c", 0, 0, 0.1061]]}}, "measured": ["Measured at an unlisted temperature: a = 3.292 Å and c = 17.388 Å (Shimode et al., Journal of Solid State Chemistry 151, 16, 2000; COD 1521924). The relaxed volume is 2.0% larger. In the measured cell, the relaxed fractional coordinates put every atom within 0.01 Å of its measured place."], "notes_on_the_results": {"notes": ["Relaxed CuInO₂: space group R-3m, 4 atoms in the primitive cell, 13.88 Å³ per atom, 6.29 g/cm³", "Neighbours: Cu has 2 O at 1.84 Å (180° apart). In has 6 O at 2.19 Å [InO₆ octahedron, angles 82 to 98°]. O has 1 Cu at 1.84 Å and 3 In at 2.19 Å. The shortest Cu–Cu distance is 3.32 Å, In–In 3.32 Å and Cu–In 3.48 Å.", "Formation energy: −1.267 eV per atom, from fcc Cu (space group Fm-3m), tetragonal In (space group I4/mmm) and O₂ molecules.", "Magnetism: no moments. No lower state came from starting with parallel or opposed spins.", "Band gap (vdW-DF3-opt2): 0.37 eV, indirect, from a point near k = (0.31, 0.31, 1.5) to Γ. The least direct gap is 0.71 eV, at Γ. Here k is in the reciprocal axes of the conventional cell."]}, "run_times": {"this_calculation": ["VASP, vdW-DF3-opt2 single point, 6 runs: from 13 s (4 atoms, 196 k-points, light settings) to 48 s (8 atoms, 100 k-points, spin-polarised, light settings) on 16 vCPUs, summing to 2.5 min.", "The learned potential PET-OMat, finite-difference Hessian to precondition DFT's relaxation (4 atoms): 8 s on 4 vCPUs (AMD EPYC).", "VASP, vdW-DF3-opt2 relaxation (4 atoms, 196 k-points, 3 steps): 42 s on 16 vCPUs (Intel Xeon).", "VASP, vdW-DF3-opt2 single point with band energies (4 atoms, 400 k-points, bands at 241 k-points): 69 s on 16 vCPUs (AMD EPYC).", "Together these used 71 vCPU-minutes."]}}